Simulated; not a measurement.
{"formula": "KCdFe2Br8", "space_group": "C2/m", "property": "orbital make-up of the electronic states", "method": {"name": "r²SCAN+U+rVV10 (U = 2.5 eV on Fe), with Löwdin's projections of the states", "program": "our DFT code", "known_error": "In our tests on eleven compounds of Cr to Ni, VASP's U, which acts on other orbitals than our DFT code's, gave the d states 1 to 9 points more of the valence edge, in one made the lowest empty state another band's, and moved the d states' centre up by up to 0.4 eV and the anion's p down by up to 0.6 in the five where those were compared, while another choice of orbitals often changes a share by 10 to 60% of itself."}, "notes": ["Our DFT code projects the states on free atoms' orbitals, made orthogonal by Löwdin's method, and our own script averages over energy, so counts and shares are approximate.", "A shell's centre is the mean energy of the middle 80% of its filled states, over all its element's atoms, and its marks are the means around their 10% and 90% points. Its count includes its share of the bonds, so a formally empty shell has one too.", "In our tests against measurement (in arXiv:1505.05245 and arXiv:2007.11150), r²SCAN put the d states of Zn and Cd 1.6 to 3.2 eV too high.", "Energies are from the Fermi level, and states are counted down to −12 eV, or −17 for K 3p, Cd 4d and Br 4p. A shell may have gaps between its marks, so its centre is a mean and needn't be a level. Weight in a distant band can pull a mark far out, and the centre too.", "The U lowers the filled states of the shell that it acts on and raises the empty ones, so these figures depend on its size.", "Densities of states are of both spins, and are converged to about 5%, except beside narrow peaks and in dips. Those at the Fermi level are averaged over about 0.1 eV, so beside a steep edge they take in its tail.", "The empty d shell of K isn't projected on, though those of Ca, Sr and Ba are. So the other atoms' figures take in part of that weight, and can read up to about a fifth higher than they would beside one of those three.", "The rest of the states lies in shells that aren't named, such as most elements' outer s, or in no orbital, as between the atoms. Most metals' empty p shells aren't projected on, so their neighbours' counts and shares take in part of that weight.", "These states are calculated without spin–orbit coupling, which would split Br 4p.", "The remaining notes are on the crystal's structure and ground state.", "r²SCAN+U+rVV10 can choose the wrong magnetic order, or give one to a crystal that really has none."], "caution": "The crystal's structure or ground state is in some doubt; see the notes after the results.", "structure": {"cell": {"a": 10.82, "b": 7.597, "c": 9.415, "beta": 97.67}, "sites": [["K", "2a", 0, 0, 0], ["Cd", "2c", 0, 0, 0.5], ["Fe", "4i", 0.3883, 0, 0.7239], ["Br", "4i", 0.2532, 0, 0.4989], ["Br", "4i", 0.3051, 0, 0.9426], ["Br", "8j", 0.0282, 0.2491, 0.7186]], "relaxed_in": "r²SCAN+U+rVV10 (U = 2.5 eV on Fe)", "starting_structure": "a calculated one from the Alexandria database"}, "values": {"filled_shells": {"K 3p": {"electrons_per_atom": 6.0, "centre_eV": -13.06, "lower_mark_eV": -13.1, "upper_mark_eV": -13.0}, "Cd 4d": {"electrons_per_atom": 10.0, "centre_eV": -8.23, "lower_mark_eV": -8.3, "upper_mark_eV": -8.1}, "Fe 3d": {"electrons_per_atom": 6.1, "centre_eV": -5.29, "lower_mark_eV": -6.4, "upper_mark_eV": -1.4}, "Br 4p": {"electrons_per_atom": 5.6, "centre_eV": -2.4, "lower_mark_eV": -4.2, "upper_mark_eV": -1.3}}, "states_at_the_fermi_level_per_eV_per_atom": 0.48, "mean_states_per_eV_per_atom_in_ranges_from_the_fermi_level": {"−1.5 to 0 eV": 0.58, "−0.3 to 0 eV": 0.28, "0 to 0.3 eV": 0.27, "0 to 1.5 eV": 0.055}, "shares_at_the_fermi_level_percent": {"Fe 3d": 71, "Br 4p": 27, "the rest": 2}, "states_at_the_fermi_level_per_eV_per_atom_of_its_element": {"Cd 4d": 0.008, "Fe 3d": 2.04, "Br 4p": 0.2}}, "ground_state": {"method": "r²SCAN+U+rVV10", "program": "our DFT code", "energy_above_hull_meV_per_atom": 94, "magnetic_order": "ferromagnetic", "kind_of_order_is_decided_in_this_method": false}, "notes_on_the_results": {"notes": ["Within 1.5 eV of the Fermi level the density of states, per eV and atom and averaged over about 0.1 eV, is highest (1.96) at −1.35 eV. Unaveraged, it is under 0.002, as in a gap or a very light band, from about +0.22 to +1.52 eV.", "The remaining notes are on the crystal's structure and ground state.", "The magnetic order is undecided, since the lowest states are too close to rank with confidence.", "The electrons with a U may settle in several states, and this is the lowest that a search found in this cell.", "The ground state's Fermi level lies about 0.2 eV above a gap of about 0.6 eV, with 1 electron between them for every 12 atoms, and about 0.2 eV below a gap of about 1.3 eV, with 1 hole between them for every 12 atoms.", "The crystal comes out as a metal with its U, which suits insulators: a U favours moments, and an order of charges or orbitals that would open a gap can be missed."]}, "run_times": {"this_property": ["Our DFT code, r²SCAN+U+rVV10 single point with density of states (12 atoms, 144 k-points, 847-point k-mesh for the density of states, spin-polarised): 79 s on 16 vCPUs (AMD EPYC)."]}}